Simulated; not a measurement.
{"formula": "Yb2Ge2O7", "space_group": "Fd-3m", "property": "Bader charges", "method": {"name": "r²SCAN, with Bader's analysis of the density", "program": "our DFT code", "known_error": "In our tests on over 100 crystals, our DFT code's and VASP's mean charges of an element differed by 0.01 e in the median, and by about 0.3 e at most, in perchlorates, where our DFT code's match a calculation with all the electrons."}, "notes": ["A Bader charge is not an oxidation state: in a salt it's usually smaller, and in an alloy it also counts how the atoms share the space.", "Our own script averages the atoms' charges, and gives any maximum of the density on a bond between two like atoms of a non-metal or metalloid to those atoms.", "The values leave out spin–orbit coupling.", "The remaining notes are on the crystal's structure and ground state.", "r²SCAN binds trivalent Yb too weakly, by about 0.6 eV for each Yb atom beyond its usual error, and divalent YbCl₂ by 0.4, in our tests against measurement. It also puts Yb's filled 4f levels too high, which narrows the gap of a compound of divalent Yb or closes it.", "Beside the open 4f shell of trivalent Ce, Eu or Yb, the gap in r²SCAN usually opens at the 4f levels, and was 4 to 8 times too narrow in our tests on five oxides.", "With spin–orbit coupling a gap in r²SCAN is usually too narrow, so it needn't be nearer the real one than the gap without.", "r²SCAN can choose the wrong magnetic order, or give one to a crystal that really has none."], "caution": "The crystal's structure or ground state is in some doubt; see the notes after the results.", "structure": {"origin_choice": 2, "cell": {"a": 9.83}, "sites": [["Yb", "16c", 0, 0, 0], ["Ge", "16d", 0.5, 0.5, 0.5], ["O", "8a", 0.125, 0.125, 0.125], ["O", "48f", 0.4222, 0.125, 0.125]], "relaxed_in": "r²SCAN", "starting_structure": "a measured one from the Crystallography Open Database"}, "values": {"mean_charges_e": {"Yb": 2.16, "Ge": 2.56, "O": -1.35}, "mean_basin_volumes_Å3": {"Yb": 11.8, "Ge": 6.1, "O": 11.8}}, "ground_state": {"method": "r²SCAN", "program": "our DFT code", "energy_above_hull_meV_per_atom": 0, "magnetic_order": "ferromagnetic", "kind_of_order_is_decided_in_this_method": false}, "notes_on_the_results": {"notes": ["The remaining notes are on the crystal's structure and ground state.", "The magnetic order is undecided, since the lowest states are too close to rank with confidence.", "The gap depends on the order: in r²SCAN and on the same k-points, another state, with opposed spins and no net moment, has a gap that is 0.08 eV wider."]}, "run_times": {"this_property": ["Our DFT code, r²SCAN single point with Bader charges (22 atoms, 6×6×6 k-mesh, spin-polarised): 83 s on 4 vCPUs (AMD EPYC)."]}}